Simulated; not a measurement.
{"formula": "RhPt2Au", "space_group": "P4/mmm", "property": "a calculation that gave no result", "of": {"calculation": "magnetocrystalline anisotropy", "settings": {"functional": "r2SCAN", "self-consistent": false}}, "method": {"name": "magnetocrystalline anisotropy, for the crystal as relaxed in r²SCAN", "program": "dft"}, "notes": ["The remaining notes are on the crystal's structure and ground state.", "The magnetic orders were compared without spin–orbit coupling, which is strong on Rh, and can change which is lowest.", "r²SCAN can give a metal moments that are too large, or that the real one lacks, and can choose the wrong order."], "structure": {"cell": {"a": 2.787, "c": 8.013}, "sites": [["Rh", "1a", 0, 0, 0], ["Pt", "2h", 0.5, 0.5, 0.2354], ["Au", "1b", 0, 0, 0.5]], "relaxed_in": "r²SCAN", "starting_structure": "a calculated one from the Alexandria database"}, "ground_state": {"method": "r²SCAN", "program": "dft", "energy_above_hull_meV_per_atom": 35, "magnetic_order": "ferromagnetic"}, "notes_on_the_results": {"notes": ["The anisotropy is not settled, since the finest k-mesh gives K = 0.64 MJ/m³, but only to within about 0.66. Spin–orbit coupling is added to the collinear state by second variation. In r²SCAN the spin moments within atomic spheres are Rh 1.23, Pt 0.39, Au 0.03 μB. The net spin moment gives μ₀M = 0.37 T. The magnetic atoms are taken to be those of Rh. The finest k-mesh has 22,815 points, with 47 empty bands and a smearing of 0.1 eV."]}, "run_times": {"this_calculation": ["r²SCAN single point with force-theorem magnetic anisotropy (4 atoms, 845 k-points, spin-polarised): 94 s on 4 vCPUs (Intel Xeon).", "r²SCAN single point with force-theorem magnetic anisotropy, 2 runs (4 atoms, 845 k-points, spin-polarised): 89 s (6,760-point k-mesh for the non-self-consistent bands) and 1.8 min (22,815-point k-mesh for the non-self-consistent bands) on 16 vCPUs (Intel Xeon).", "pymatgen, Ewald sums of magnetic dipoles: 1 s on 4 vCPUs (Intel Xeon).", "Together these used 59 vCPU-minutes."]}}